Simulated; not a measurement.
{"formula": "SrMnNiP2", "space_group": "I-4m2", "property": "Bader charges", "method": {"name": "r²SCAN, with Bader's analysis of the density", "program": "our DFT code", "known_error": "In our tests on over 100 crystals, our DFT code's and VASP's mean charges of an element differed by 0.01 e in the median, and by about 0.3 e at most, in perchlorates, where our DFT code's match a calculation with all the electrons."}, "notes": ["A Bader charge is not an oxidation state: in a salt it's usually smaller, and in an alloy it also counts how the atoms share the space.", "Our own script averages the atoms' charges, and gives any maximum of the density on a bond between two like atoms of a non-metal or metalloid to those atoms.", "Electrons between the atoms, as in an electride, count as an atom's unless the density has a maximum there.", "The remaining notes are on the crystal's structure and ground state.", "r²SCAN can give a metal moments that are too large, or that the real one lacks, and can choose the wrong order."], "values": {"mean_charges_e": {"Sr": 1.44, "Mn": 0.81, "Ni": 0.05, "P": -1.15}, "mean_basin_volumes_Å3": {"Sr": 18.6, "Mn": 11.4, "Ni": 13.0, "P": 23.3}}, "structure": {"cell": {"a": 3.894, "c": 11.815}, "sites": [["Sr", "2a", 0, 0, 0], ["Mn", "2c", 0, 0.5, 0.25], ["Ni", "2d", 0, 0.5, 0.75], ["P", "4e", 0, 0, 0.3542]], "relaxed_in": "r²SCAN", "starting_structure": "a calculated one from the Open Quantum Materials Database"}, "ground_state": {"method": "r²SCAN", "program": "our DFT code", "energy_above_hull_meV_per_atom": 38, "magnetic_order": "ferromagnetic"}, "run_times": {"this_property": ["Our DFT code, r²SCAN single point with Bader charges (5 atoms, 1,568 k-points, spin-polarised): 74 s on 4 vCPUs (AMD EPYC)."]}}